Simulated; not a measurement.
{"formula": "Zr5S4", "space_group": "I4/m", "property": "orbital make-up of the electronic states", "method": {"name": "r²SCAN, with Löwdin's projections of the states", "program": "our DFT code", "known_error": "In our tests on 61 crystals, our DFT code and VASP agreed within 0.05 eV on a centre and 1 point on a share nine times in ten, but another choice of orbitals often changes a share by 10 to 60% of itself, and typically moves a centre by 0.1 eV, or by 0.3 for an early metal's d and 0.7 for a metal's p."}, "notes": ["Our DFT code projects the states on free atoms' orbitals, made orthogonal by Löwdin's method, and our own script averages over energy, so counts and shares are approximate.", "A shell's centre is the mean energy of the middle 80% of its filled states, over all its element's atoms, and its marks are the means around their 10% and 90% points. Its count includes its share of the bonds, so a formally empty shell has one too.", "Energies are from the Fermi level, and states are counted down to −17 eV. A shell may have gaps between its marks, so its centre is a mean and needn't be a level. Weight in a distant band can pull a mark far out, and the centre too.", "Densities of states are of both spins, and are converged to about 5%, except beside narrow peaks and in dips. Those at the Fermi level are averaged over about 0.1 eV, so beside a steep edge they take in its tail.", "The rest of the states lies in shells that aren't named, such as most elements' outer s, or in no orbital, as between the atoms. Most metals' empty p shells aren't projected on, so their neighbours' counts and shares take in part of that weight."], "values": {"filled_shells": {"Zr 4d": {"electrons_per_atom": 3.2, "centre_eV": -2.34, "lower_mark_eV": -7.6, "upper_mark_eV": -0.2}, "S 3p": {"electrons_per_atom": 4.5, "centre_eV": -4.94, "lower_mark_eV": -6.1, "upper_mark_eV": -3.6}}, "states_at_the_fermi_level_per_eV_per_atom": 0.71, "mean_states_per_eV_per_atom_in_ranges_from_the_fermi_level": {"−1.5 to 0 eV": 0.75, "−0.3 to 0 eV": 0.9, "0 to 0.3 eV": 0.45, "0 to 1.5 eV": 0.44}, "shares_at_the_fermi_level_percent": {"Zr 4d": 85, "S 3p": 8, "the rest": 7}, "states_at_the_fermi_level_per_eV_per_atom_of_its_element": {"Zr 4d": 1.09, "S 3p": 0.13}}, "structure": {"cell": {"a": 10.199, "c": 3.56}, "sites": [["Zr", "2a", 0, 0, 0], ["Zr", "8h", 0.2983, 0.3718, 0], ["S", "8h", 0.0617, 0.259, 0]], "relaxed_in": "r²SCAN", "starting_structure": "a calculated one from the Alexandria database"}, "ground_state": {"method": "r²SCAN", "program": "our DFT code", "energy_above_hull_meV_per_atom": 210, "magnetic_order": "none"}, "notes_on_the_results": {"notes": ["Within 1.5 eV of the Fermi level the density of states, per eV and atom and averaged over about 0.1 eV, is highest (1.04) at −0.90 eV. It stays above half of that from −1.58 to +0.08 eV, which reaches beyond those 1.5 eV. Within 1.5 eV of the Fermi level it is lowest (0.32) at +0.60 eV."]}, "run_times": {"this_property": ["Our DFT code, r²SCAN single point with density of states (9 atoms, 11×11×11 k-mesh, 20×20×20 k-mesh for the density of states): 53 s on 16 vCPUs (AMD EPYC)."]}}